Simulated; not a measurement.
{"formula": "NiP2Se6", "space_group": "C2", "property": "piezoelectric response", "method": {"name": "r²SCAN+rVV10, from the Berry phases and stresses of strained cells, the Born charges and the vibrations at Γ, at 0 K, with the response to a field in r²SCAN", "program": "dft", "known_error": "In our tests of r²SCAN on three crystals like wurtzite, d₃₃ was 2 to 20% from the measured one, and a soft crystal's coefficients, or those whose electrons' and atoms' parts largely cancel, can be much further off."}, "notes": ["The coefficients are the independent ones of one domain, in Voigt's notation, with x along a and y in the plane of a and b. e is for a held strain, and d for a free crystal. Both change sign in the inverted crystal."], "caution": "Some of these results are doubtful; see the notes after them.", "values": {"largest_longitudinal_e_C_per_m2": 0.11, "largest_longitudinal_d_pC_per_N": 2.9, "largest_shear_d_pC_per_N": null, "size_of_hydrostatic_d_pC_per_N": 0.8, "largest_longitudinal_g_mV_m_per_N": 17.2, "largest_thickness_coupling_k2_percent": 0.1, "largest_shear_thickness_coupling_k2_percent": 0.3, "largest_clamped_film_e31f_C_per_m2": 0.15, "largest_harvesting_figure_GPa": 0.13, "e_C_per_m2": {"e14": -0.02, "e16": -0.11, "e21": -0.1, "e22": 0.11, "e23": 0.03, "e25": -0.02, "e34": -0.01, "e36": 0.05}, "d_pC_per_N": null, "elastic_constants_GPa": {"C11": 79.0, "C12": 22.9, "C13": 5.4, "C22": 80.3, "C23": 5.6, "C33": 32.5, "C44": 3.2, "C55": 7.7, "C66": 27.1, "C15": -1.1, "C25": -0.8, "C35": 0.1, "C46": -0.4}}, "structure": {"cell": {"a": 6.084, "b": 10.543, "c": 6.838, "beta": 106.07}, "sites": [["Ni", "2a", 0, 0, 0], ["P", "4c", 0.0515, 0.667, 0.1648], ["Se", "4c", 0.2271, 0.8501, 0.245], ["Se", "4c", 0.224, 0.1511, 0.2422], ["Se", "4c", 0.2265, -0.001, 0.7591]], "relaxed_in": "r²SCAN+rVV10", "starting_structure": "a calculated one from the Alexandria database"}, "ground_state": {"method": "r²SCAN+rVV10", "program": "dft", "energy_above_hull_meV_per_atom": 45, "magnetic_order": "none"}, "notes_on_the_results": {"notes": ["Strain coefficients, for a free crystal, as calculated but too unsure to count: d₁₄ = −6.9, d₁₆ = −4.2, d₂₁ = −1.9, d₂₂ = 1.8, d₂₃ = 1.0, d₂₅ = −2.7, d₃₄ = −1.9 and d₃₆ = 1.8 pC/N.", "The longitudinal e is largest in size along (x, y, z) = (0.87, 0.50, 0.00), at −0.11 C/m². Of that, +0.23 comes from the electrons with the atoms held, and −0.34 from the atoms' shifts.", "A plate's most nearly longitudinal thickness vibration has a coupling k² of up to 0.1%, with the plate's normal along (x, y, z) = (−0.83, 0.49, 0.27). Along it, the static permittivity with the cell held is 20.4, and the stiffness against stretching is 71 GPa. A shear thickness vibration's k² is up to 0.3%, with the normal along (x, y, z) = (−0.91, 0.00, 0.41). Its motion is along (x, y, z) = (0.00, 1.00, 0.00), with an e of 0.10 C/m² in size and a stiffness at zero field of 23.4 GPa. The static permittivity along that normal is 19.2.", "In a film that its substrate holds in the plane, the transverse coefficient e₃₁,f, which is the charge on its faces for a stretch in the plane, is up to 0.15 C/m² in size, with the film's normal along (x, y, z) = (−0.83, 0.48, 0.29). With that normal, e₃₁,f is +0.15 C/m² for a stretch along (x, y, z) = (0.52, 0.85, 0.08), against −0.01 for one across that. Of the +0.15, −0.29 comes from the electrons with the atoms held, and +0.44 from the atoms' shifts. The harvesting figure e₃₁,f²/ε is up to 0.13 GPa, with the normal along (x, y, z) = (−0.71, 0.43, 0.56), where e₃₁,f is 0.14 C/m² in size and the film's relative permittivity is 18.0.", "The strain coefficients d are too unsure to count one by one, since together they would change by more than a quarter with C₁₁, C₂₂, … C₆₆ each 1 GPa stiffer and the vibrations stiffer by their likely error. Most of that change comes from the vibrations, the lowest of which is at 60 cm⁻¹. So stiffened, the largest shear coefficient would be 4.6 pC/N. The largest longitudinal d is less sensitive, and is 2.9 pC/N in size, with the field along (x, y, z) = (0.75, 0.52, 0.40). A plate's largest voltage coefficient g is less sensitive, and is 17.2 mV m/N in size, with the field along (x, y, z) = (0.69, 0.49, 0.53). The hydrostatic coefficient, which is the polarisation that an equal pressure on all sides gives, is less sensitive, and is 0.8 pC/N in size. For a field along the polar axis, in whichever sense gives the larger result, the least of the three principal strain coefficients is −1.8 pC/N.", "Those oversensitive figures came out as follows: the largest shear coefficient 7.2 pC/N.", "The remaining notes are on the crystal's structure and ground state.", "In r²SCAN+rVV10, a gap as narrow as this crystal's is often half the real one, or less."]}, "run_times": {"this_property": ["r²SCAN+rVV10 finite-difference Γ-point phonons with their ground state (9 atoms, 180 k-points): 2.2 min on 16 vCPUs (AMD EPYC).", "r²SCAN DFPT permittivity and Born charges with their ground state (9 atoms, 180 k-points, further k-points of its own for the field's response): 57 s on 16 vCPUs (AMD EPYC).", "r²SCAN+rVV10 single point with Berry-phase polarisation, 9 runs (9 atoms, 448 k-points): 19 to 77 s each on 16 vCPUs, summing to 4.4 min.", "Together these used 2.0 vCPU-hours."]}}